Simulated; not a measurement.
{"formula": "Fe2TiSn", "space_group": "P4/mmm", "property": "Mössbauer parameters", "of": {"nucleus": "119Sn"}, "method": {"name": "r²SCAN", "program": "dft", "known_error": "In our tests its isomer shifts missed 27 measured ones by 0.12 mm/s on average, and its splittings were typically a quarter off, and too large for tin(II)."}, "notes": ["The parameters are for atoms at rest. Velocities are for the γ ray of 23.87 keV. The splitting has the sign of eQVzz, for the excited level's tabulated quadrupole moment Q of −132 mb (Stone, IAEA, INDC(NDS)-0833, 2021).", "The hyperfine field rests on the calculated magnetic order, leaves out its orbital and dipolar parts, and isn't given as a value. At Sb in Pd₂MnSb it was 15% too large (Phys. Rev. C 13, OSTI 7362589).", "The isomer shift is against CaSnO₃ or SnO₂, from the density at the nucleus by a straight line that is fitted to the measured shifts of 27 sites. How well it ranks similar crystals hasn't been tested.", "Spin–orbit coupling is left out, which can move the gradients at and beside Sn. In our tests it moved some heavy elements' by next to nothing, and Bi's in Bi₂Se₃ by over half.", "The gradients are those of the magnetic state, whose order, uneven filling of the orbitals or slight distortion can give a site a gradient or an asymmetry that the structure's symmetry forbids.", "The remaining notes are on the crystal's structure and ground state.", "r²SCAN puts the magnetic metals Cr, Fe and Co too low in energy beside many of their compounds, so one that has been made can seem unstable, most of all where that element is among its competing phases.", "r²SCAN can give a metal moments that are too large, or that the real one lacks, and can choose the wrong order."], "caution": "The crystal's structure or ground state is in some doubt; see the notes after the results.", "values": {"sites": {"Sn": {"isomer_shift_mm_per_s": 1.55, "quadrupole_splitting_mm_per_s": -0.81, "Vzz_1e21_V_per_m2": 9.8, "asymmetry": 0, "Vzz_axis": "along c", "contact_hyperfine_field_T": null}}}, "structure": {"cell": {"a": 3.99, "c": 3.863}, "sites": [["Fe", "2e", 0, 0.5, 0.5], ["Ti", "1a", 0, 0, 0], ["Sn", "1c", 0.5, 0.5, 0]], "relaxed_in": "r²SCAN", "starting_structure": "a calculated one from the Open Quantum Materials Database"}, "ground_state": {"method": "r²SCAN", "program": "dft", "energy_above_hull_meV_per_atom": 106, "magnetic_order": "ferrimagnetic"}, "notes_on_the_results": {"notes": ["At Sn the calculation gives a contact hyperfine field of +52.6 T, counted as positive along the crystal's net spin moment.", "By Löwdin's projections, Sn's valence shell holds 1.45 s and 3.44 p electrons, of which the p orbital along the axis of Vzz holds 1.09 electrons, and the two across it 1.17 each on average. These counts move charge from anions to cations, so they compare only between sites with like neighbours, and to about 0.03 electron. In our tests an imbalance of under 0.2 electron followed the gradient poorly. In a few test crystals an s electron was worth about +3.6 mm/s of shift, and a p electron −0.4.", "The remaining notes are on the crystal's structure and ground state.", "The crystal's relaxation moved far from the starting structure.", "Another structure of this formula, a measured one (COD 1523643) in space group Fm-3m, lies 37 meV per atom below the crystal."]}, "run_times": {"this_property": ["r²SCAN single point with electric field gradients, 2 runs (4 atoms, spin-polarised): 50 s (6,300 k-points) and 58 s (15,680 k-points) on 16 vCPUs (Intel Xeon).", "r²SCAN single point (4 atoms, 3,528 k-points, spin-polarised): 1.8 min on 4 vCPUs (Intel Xeon).", "Together these used 36 vCPU-minutes."]}}